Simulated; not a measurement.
{"formula": "ZrCoGe", "space_group": "P-62m", "property": "plasma frequency and Fermi velocity", "method": {"name": "r²SCAN", "program": "The DFT code and BoltzTraP2 26.3.1", "known_error": "In our tests on 28 metals, its plasma frequencies missed the measured ones by 13% in the median and were mostly too high, most of all in the magnets Fe and FeSn, at 1.7 and 2.6 times the measured."}, "notes": ["BoltzTraP2 interpolated the bands from 137 irreducible k-points. The sums over the Fermi surface are at 300 K, without spin–orbit coupling. The plasma frequency is Drude's, unscreened. All electrons are taken to have one mean free path λ, which isn't calculated. Correlations that make electrons heavier are left out.", "These are the figures of the magnetic order that is given, and can change much with that order.", "The remaining notes are on the crystal's structure and ground state.", "r²SCAN puts the magnetic metals Cr, Fe and Co too low in energy beside many of their compounds, so one that has been made can seem unstable, most of all where that element is among its competing phases.", "r²SCAN can give a metal moments that are too large, or that the real one lacks, and can choose the wrong order."], "caution": "The crystal's structure or ground state is in some doubt; see the notes after the results.", "values": {"plasma_frequency_eV": 1.73, "rms_fermi_velocity_1e5_m_per_s": 2.04, "resistivity_times_mean_free_path_1e-16_ohm_m2": 41.8, "lowest_plasma_frequency_eV": 1.47, "highest_plasma_frequency_eV": 2.16, "resistivity_times_mean_free_path_along_best_axis_1e-16_ohm_m2": 25.2, "resistivity_times_mean_free_path_along_worst_axis_1e-16_ohm_m2": 62.2}, "structure": {"cell": {"a": 6.579, "c": 3.758}, "sites": [["Zr", "3f", 0.4135, 0, 0], ["Co", "3g", 0.7551, 0, 0.5], ["Ge", "1a", 0, 0, 0], ["Ge", "2d", "1/3", "2/3", 0.5]], "relaxed_in": "r²SCAN", "starting_structure": "a calculated one from the Alexandria database"}, "ground_state": {"method": "r²SCAN", "program": "dft", "energy_above_hull_meV_per_atom": 12, "magnetic_order": "antiferromagnetic"}, "notes_on_the_results": {"notes": ["The plasma frequency is 1.47 eV in the ab plane and 2.16 along c, with a root mean square of 1.73. On their own k-mesh, these sums have 0.43 states per eV and atom at the Fermi level.", "The resistivity times λ is 62.2 × 10⁻¹⁶ Ω m² in the ab plane and 25.2 along c, with a harmonic mean of 41.8.", "The remaining notes are on the crystal's structure and ground state.", "The crystal lies 12 meV per atom above another structure of this formula, one from the Materials Project in space group Pnma."]}, "run_times": {"this_property": ["r²SCAN single point with band energies, 3 runs (18 atoms, 384 k-points, spin-polarised): from 73 s (bands at 56 k-points) to 4.3 min (bands at 320 k-points) on 16 vCPUs (Intel Xeon), summing to 9.1 min.", "BoltzTraP2, band interpolation and Boltzmann transport, 2 runs (18 atoms, 12 bands): 3 s (137 irreducible k-points) and 4 s (56 irreducible k-points) on 4 vCPUs (AMD EPYC).", "Together these used 2.4 vCPU-hours."]}}